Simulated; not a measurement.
{"formula": "Ra2CuPoO6", "space_group": "I4/mmm", "property": "Bader charges", "method": {"name": "r²SCAN+U (U = 3 eV on Cu), with Bader's analysis of the density", "program": "our DFT code", "known_error": "In our tests on over 100 crystals, our DFT code's and VASP's mean charges of an element differed by 0.01 e in the median, and by about 0.3 e at most, in perchlorates, where our DFT code's match a calculation with all the electrons."}, "notes": ["A Bader charge is not an oxidation state: in a salt it's usually smaller, and in an alloy it also counts how the atoms share the space.", "Our own script averages the atoms' charges, and gives any maximum of the density on a bond between two like atoms of a non-metal or metalloid to those atoms.", "The values leave out spin–orbit coupling.", "The remaining notes are on the crystal's structure and ground state.", "Nearly all the compounds of Po and Ra from which the hull is built are copies of like elements' compounds, so a missing competing phase is likelier than usual.", "Without spin–orbit coupling, the gap in r²SCAN+U of a compound of Pb, Bi or Po can be far wider than the real one, as it is in PbTe and Bi₂Te₃.", "r²SCAN+U can choose the wrong magnetic order, or give one to a crystal that really has none."], "caution": "The crystal's structure or ground state is in some doubt; see the notes after the results.", "structure": {"cell": {"a": 5.777, "c": 9.029}, "sites": [["Ra", "4d", 0, 0.5, 0.25], ["Cu", "2a", 0, 0, 0], ["Po", "2b", 0, 0, 0.5], ["O", "4e", 0, 0, 0.2758], ["O", "8h", 0.2447, 0.2447, 0]], "relaxed_in": "r²SCAN+U (U = 3 eV on Cu)", "starting_structure": "a guess, made by putting other elements into another crystal's structure, with its cell estimated from like compounds, by learned potentials and a fit to DFT's volumes"}, "values": {"mean_charges_e": {"Ra": 1.64, "Cu": 1.26, "Po": 2.88, "O": -1.24}, "mean_basin_volumes_Å3": {"Ra": 24.8, "Cu": 9.6, "Po": 11.7, "O": 13.3}}, "ground_state": {"method": "r²SCAN+U", "program": "our DFT code", "energy_above_hull_meV_per_atom": 10, "magnetic_order": "antiferromagnetic"}, "notes_on_the_results": {"notes": ["The remaining notes are on the crystal's structure and ground state.", "The crystal's relaxation began in space group I4/m with 10 atoms in the primitive cell, and ended within 0.03 Å of the higher symmetry of space group I4/mmm.", "The crystal lies 10 meV per atom above another structure of this formula, one built by analogy with a form of Ba₂CuTeO₆, in space group P-1."]}, "run_times": {"this_property": ["Our DFT code, r²SCAN+U single point with Bader charges (20 atoms, 128 k-points, spin-polarised): 66 s on 16 vCPUs (Intel Xeon)."]}}